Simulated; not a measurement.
{"formula": "HfZrAl6", "space_group": "I4mm", "property": "orbital make-up of the electronic states", "method": {"name": "r²SCAN, with Löwdin's projections of the states", "program": "our DFT code", "known_error": "In our tests on 61 crystals, our DFT code and VASP agreed within 0.05 eV on a centre and 1 point on a share nine times in ten, but another choice of orbitals often changes a share by 10 to 60% of itself, and typically moves a centre by 0.1 eV, or by 0.3 for an early metal's d and 0.7 for a metal's p."}, "notes": ["Our DFT code projects the states on free atoms' orbitals, made orthogonal by Löwdin's method, and our own script averages over energy, so counts and shares are approximate.", "A shell's centre is the mean energy of the middle 80% of its filled states, over all its element's atoms, and its marks are the means around their 10% and 90% points. Its count includes its share of the bonds, so a formally empty shell has one too.", "Energies are from the Fermi level, and states are counted down to −17 eV. A shell may have gaps between its marks, so its centre is a mean and needn't be a level. Weight in a distant band can pull a mark far out, and the centre too.", "Densities of states are of both spins, and are converged to about 5%, except beside narrow peaks and in dips. Those at the Fermi level are averaged over about 0.1 eV, so beside a steep edge they take in its tail.", "The rest of the states lies in shells that aren't named, such as most elements' outer s, or in no orbital, as between the atoms. Most metals' empty p shells aren't projected on, so their neighbours' counts and shares take in part of that weight.", "These states are calculated without spin–orbit coupling, which would split Hf 5d."], "structure": {"cell": {"a": 3.987, "c": 17.155}, "sites": [["Hf", "2a", 0, 0, 0], ["Zr", "2a", 0, 0, 0.2382], ["Al", "2a", 0, 0, 0.4939], ["Al", "2a", 0, 0, 0.7445], ["Al", "4b", 0, 0.5, 0.1183], ["Al", "4b", 0, 0.5, 0.3702]], "relaxed_in": "r²SCAN", "starting_structure": "a calculated one from the Open Quantum Materials Database"}, "values": {"filled_shells": {"Hf 5d": {"electrons_per_atom": 3.6, "centre_eV": -2.55, "lower_mark_eV": -5.9, "upper_mark_eV": -0.7}, "Zr 4d": {"electrons_per_atom": 3.6, "centre_eV": -2.39, "lower_mark_eV": -5.5, "upper_mark_eV": -0.6}, "Al 3p": {"electrons_per_atom": 2.1, "centre_eV": -3.78, "lower_mark_eV": -7.8, "upper_mark_eV": -1.2}}, "states_at_the_fermi_level_per_eV_per_atom": 0.26, "mean_states_per_eV_per_atom_in_ranges_from_the_fermi_level": {"−1.5 to 0 eV": 0.35, "−0.3 to 0 eV": 0.23, "0 to 0.3 eV": 0.27, "0 to 1.5 eV": 0.38}, "shares_at_the_fermi_level_percent": {"Al 3p": 32, "Zr 4d": 29, "Hf 5d": 26, "the rest": 13}, "states_at_the_fermi_level_per_eV_per_atom_of_its_element": {"Hf 5d": 0.54, "Zr 4d": 0.6, "Al 3p": 0.11}}, "ground_state": {"method": "r²SCAN", "program": "our DFT code", "energy_above_hull_meV_per_atom": 0, "magnetic_order": "none"}, "notes_on_the_results": {"notes": ["Within 1.5 eV of the Fermi level the density of states, per eV and atom and averaged over about 0.1 eV, is highest (0.70) at the lower end of that range. Within 1.5 eV of the Fermi level it is lowest (0.22) at −0.30 eV."]}, "run_times": {"this_property": ["Our DFT code, r²SCAN single point with density of states (8 atoms, 9×9×9 k-mesh, 17×17×17 k-mesh for the density of states): 24 s on 16 vCPUs (AMD EPYC)."]}}